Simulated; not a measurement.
{"formula": "SrLa5F17", "space_group": "P1", "property": "Seebeck coefficient against doping and temperature", "of": {"carriers": "holes"}, "method": {"name": "Boltzmann equation at a constant relaxation time, on HSE06's bands with spin–orbit coupling, as our own script fitted them to its levels and r²SCAN's", "program": "The DFT code and BoltzTraP2 26.3.1", "known_error": "In our only tests with gaps over 1 eV in r²SCAN, on three oxides and TiCoSb, whose gaps reach 2.2 eV, it fell short of all 14 measured coefficients, typically by a third."}, "notes": ["BoltzTraP2 interpolated the bands from 333 k-points that symmetry leaves distinct, and misses further points near the edges by about 2 meV.", "Each mass is that of one parabolic band with as many holes and the same conductivity or Seebeck coefficient.", "The values without an axis are for grains of all orientations side by side. In so low a symmetry the axes are the conductivity's principal ones, which are found anew at each doping and temperature.", "While one sign of carrier conducts, the coefficient depends on how the relaxation time changes with energy, and not on its length. The second set of values has scattering in proportion to the density of states, which in doped crystals missed measurements by more, nearly always falling short, and sometimes had the wrong sign.", "Doping only moves the Fermi level in the static crystal's bands, which is crude at 10²¹ per cm³. Phonon drag and polarons are left out, and whether the crystal can be so doped or so heated isn't calculated.", "The remaining notes are on the crystal's structure and ground state.", "The gap of a halide in r²SCAN is typically 25 to 35% too narrow, by our tests."], "caution": "Some of these results are doubtful; see the notes after them.", "structure": {"cell": {"a": 7.118, "b": 7.215, "c": 7.342, "alpha": 89.28, "beta": 89.6, "gamma": 60.61}, "sites": [["Sr", "1a", 0.0011, 0.009, -0.0025], ["La", "1a", 0.3438, 0.3278, 0.0323], ["La", "1a", 0.3442, 0.0101, 0.5267], ["La", "1a", 0.6478, 0.3584, 0.5311], ["La", "1a", 0.6794, 0.6729, 0.0323], ["La", "1a", 0.9943, 0.6639, 0.5312], ["F", "1a", 0.0257, 1.0074, 0.6452], ["F", "1a", 0.0276, 0.6378, 0.2016], ["F", "1a", 0.2601, 1.0301, 0.2131], ["F", "1a", 0.299, 0.3774, 0.6947], ["F", "1a", 0.3167, 0.6861, 0.4738], ["F", "1a", 0.3693, 0.3096, 0.3607], ["F", "1a", 0.3497, 0.6587, 0.9999], ["F", "1a", 0.383, 0.0038, 0.8597], ["F", "1a", 0.6571, 0.646, 0.6958], ["F", "1a", 0.6643, 0.0032, 0.1074], ["F", "1a", 0.7062, 0.3468, 0.2072], ["F", "1a", 0.6618, 0.2883, 0.8516], ["F", "1a", 0.6568, 0.7094, 0.3614], ["F", "1a", 0.6809, 0.009, 0.5483], ["F", "1a", 0.9437, 0.7316, 0.8485], ["F", "1a", 0.9955, 0.3384, 0.4886], ["F", "1a", 1.0035, 0.3519, -0.0401]], "relaxed_in": "r²SCAN", "starting_structure": "a calculated one from the Materials Project"}, "values": {"seebeck_coefficient_microvolt_per_K": null}, "ground_state": {"method": "r²SCAN", "program": "dft", "energy_above_hull_meV_per_atom": 28, "magnetic_order": "none"}, "notes_on_the_results": {"notes": ["The fit to HSE06's levels misses by more than our check allows. So the figures are only a guide, and aren't counted as this crystal's values.", "The bands are r²SCAN's, corrected by a fit to HSE06's own levels at 64 k-points. Near the edges the fit misses a point that is left out of it by about 35 meV, on average.", "The bands have a gap of 8.82 eV, against a gap of 6.89 eV in r²SCAN with spin–orbit coupling. HSE06 places f bands only roughly, so these results would be unreliable if the narrow f bands of La lay near a band edge, which this calculation doesn't tell.", "Within 0.3 eV of their top, the valence bands have maxima at Γ (one valley), at Γ (one valley, 0.09 eV lower), at the zone-boundary point k = (0, 0.5, 0) (one valley, in one spin–orbit branch, 0.12 eV lower), at the zone-boundary point k = (0.5, 0.5, 0) (one valley, in one spin–orbit branch, 0.17 eV lower) and further off at other points. Here k is in the reciprocal axes of the conventional cell. Near the conduction band's bottom the fit misses one of HSE06's own levels by 96 meV. Valleys with a barrier of under 15 meV between them count as one. Where the coupling parts the spins, a valley that is named for a point may lie beside it.", "The highest power factor is sought among the dopings of 10¹⁷ to 10²¹ per cm³ that give the coefficient the carriers' own sign, and leave the Fermi level within 0.5 eV of the gap. At 600 and 900 K it is still rising at one of those limits.", "The remaining notes are on the crystal's structure and ground state.", "The crystal's relaxation moved far from the starting structure."]}, "run_times": {"this_property": ["r²SCAN+SOC single point with band energies, 8 runs (23 atoms, 48 k-points): from 55 s (bands at 41 k-points) to 2.8 min (bands at 67 k-points) on 16 vCPUs, summing to 16 min.", "Gaussian-process model of a hybrid's correction to the bands, 5 runs: 1 to 6 s each on 4 vCPUs (AMD EPYC), summing to 18 s.", "HSE06+SOC single point with band energies, 8 runs (23 atoms, 18 k-points, light settings): from 2.5 min to 7.2 min (both of those: bands at 6 k-points) on 32 vCPUs (Intel Xeon), summing to 37 min.", "BoltzTraP2, band interpolation and Boltzmann transport (23 atoms, 92 bands, 333 irreducible k-points): 18 s on 4 vCPUs (AMD EPYC).", "BoltzTraP2, band interpolation and search for valleys (23 atoms, 92 bands, 333 irreducible k-points): 4 s on 4 vCPUs (AMD EPYC).", "Together these used 24 vCPU-hours."]}}